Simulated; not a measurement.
{"property": "binding energies and charge levels of a defect pair", "host": "monoclinic HfO₂", "formula": "HfO2", "space_group": "P2_1/c", "defect": "a vacancy of Hf next to a vacancy of O", "symbol": "v_Hf–v_O", "method": "The defects' values and the gaps are calculated by DFT, and not measured. The main ones are the hybrid HSE06's, with PBE0's and r²SCAN's beside them where those were obtained. The program is the DFT code (and for some runs version 0.2.0), a plane-wave PAW code, at 420 eV, with one mean-value k-point in each supercell. In every functional the cell is held at r²SCAN's lattice, and the host's sites and the distances between them are r²SCAN's. At each charge r²SCAN relaxed many starts in the small cell (sites, bonds made or broken, spins and random moves), and the best of those in the main cell. HSE06 then relaxed the best few at the charges that might be stable, with further starts where a carrier might settle on one atom. PBE0, whose gap is wider, relaxed HSE06's lowest states again. Charged cells have Kumagai and Oba's correction (Phys. Rev. B 89, 195205), by our own code, with the static permittivity. Band edges are the perfect crystal's in the same functional, a hybrid's from a coarse mesh plus r²SCAN's change to a fine one, and they aren't shifted to the measured gap. As a check of the size, r²SCAN's lowest structures were relaxed again in the large cell. There is no spin–orbit coupling, dispersion term or vibrational energy. Each run's spin is collinear and fixed. Open shells with no net spin were tried only on dangling bonds in a covalent crystal, or where some moments had turned over by themselves. Holes on separate anions were mostly tried only with parallel spins, so their net spin is undecided.", "known_error": "Against 60 measured levels of pairs, most of them in Si and none a deep one in an oxide, this method's HSE06 missed by 0.09 eV on average and by at most 0.42, so close levels or spins may be in the wrong order, and 14 of the 60 came out metastable or at or beyond a band's edge. Against 18 measured binding energies HSE06 missed by 0.21 eV on average and by at most 0.74, nearly always binding too strongly. Other functionals' values weren't checked against measurements. Levels in wide-gap oxides and nitrides are probably less sure, since they move with the share of exact exchange. The large cell moved about 95% of r²SCAN's levels and bindings by 0.09 eV or less, though it tends to move a layered host's further. Searching 61 defects again, with three times the random moves, found a lower state in HSE06 for 5 of them, by 0.2 to 0.5 eV, and at 7 of 183 stable charges.", "definitions": "The two parts are nearest neighbours of their kinds of site, and an interstitial lies beside its partner or on an atom beside it. A binding energy is the separate parts' energy less the pair's, so it's positive where they attract. At a fixed charge the parts share it in the cheapest way that their counted states allow, which may leave a hole (h⁺) or an electron (e⁻) to the crystal. At a given Fermi level each has its own stable charge, and electrons come and go at that level. A neutral defect is the lowest of its neutral state and its charged ones with their carriers given to the crystal, at the band's edge or self-trapped. Each charge has the lowest sites, shape and spin that were found for it, so a level may join states on unlike sites. Levels are thermodynamic. Stable charges, structures and unlabelled values are HSE06's. A level at or just beyond an edge is of a localised state, and may lie inside the real gap, above all where HSE06's is too narrow. Another functional's values are for the same charges, from its own valence band, and may lie outside its own gap. They're left out where no such state was obtained in it, or its lowest isn't counted. A state isn't counted if a carrier has over 30% of its weight spread on the far half of the atoms, so shallow, hydrogen-like levels are missing, and such a donor or acceptor shows as charged across the gap. Nor is one in which the host breaks down at an extreme charge, by joining its anions with more holes than the parts bring or by further atoms leaving their sites, though most that have a milder charge's shape do count, as do most pairs with v_O at +2. Such states weren't searched in full. A state's energy is its cell's less the perfect cell's, with its electrons exchanged at the valence band's top and no reservoir for its atoms. Its nearest atoms are in Å from its middle. An atom's moment is the spin in its share of the cell, which can be a neighbour's dangling bond's. A small v is a vacancy.", "notes_with_values_in_HSE06_unless_they_name_another_method": ["Some of these results are doubtful; see the notes after them."], "band_gap_eV": {"HSE06": 5.69, "PBE0": 6.45, "r2SCAN": 4.59}, "binding_energies": {"at_fixed_charge": [{"reaction": "v_Hf(0) + v_O(+2) → v_Hf–v_O(+2)", "binding_eV": {"HSE06": 0.6, "r2SCAN": 0.75, "r2SCAN_in_the_large_cell": 0.77}}, {"reaction": "v_Hf(-1) + v_O(+2) → v_Hf–v_O(+1)", "binding_eV": {"HSE06": 1.95, "PBE0": 1.95, "r2SCAN": 1.9, "r2SCAN_in_the_large_cell": 1.88}}, {"reaction": "v_Hf(-2) + v_O(+2) → v_Hf–v_O(0)", "binding_eV": {"HSE06": 2.62, "PBE0": 2.63, "r2SCAN": 2.59, "r2SCAN_in_the_large_cell": 2.6}}, {"reaction": "v_Hf(-4) + v_O(+2) → v_Hf–v_O(-2)", "binding_eV": {"HSE06": 3.44, "PBE0": 3.45, "r2SCAN": 3.36, "r2SCAN_in_the_large_cell": 3.37}}, {"reaction": "v_Hf(-4) + v_O(+1) → v_Hf–v_O(-3)", "binding_eV": {"HSE06": 1.93, "PBE0": 1.93, "r2SCAN": 1.92, "r2SCAN_in_the_large_cell": 1.9}}, {"reaction": "v_Hf(-4) + v_O(0) → v_Hf–v_O(-4)", "binding_eV": {"HSE06": 0.32, "PBE0": 0.32, "r2SCAN": 0.35, "r2SCAN_in_the_large_cell": 0.35}}], "by_fermi_level_in_HSE06": [{"fermi_level": "the host's own trapped hole's", "reaction": "v_Hf(+1) + v_O(+2) + e⁻ → v_Hf–v_O(+2)", "doubt": "Undecided, since in HSE06 it would move by -0.8 eV with the rearranged states that aren't counted.", "binding_eV": {"HSE06": -0.05}}, {"fermi_level": "mid-gap", "reaction": "v_Hf(-4) + v_O(+2) → v_Hf–v_O(-2)", "binding_eV": {"HSE06": 3.44}}, {"fermi_level": "the conduction band's bottom", "reaction": "v_Hf(-4) + v_O(-2) → v_Hf–v_O(-4) + 2 e⁻", "binding_eV": {"HSE06": -0.1}}], "between_neutral_defects_in_HSE06": {"binding_eV": {"HSE06": 6.19}, "with_their_carriers_in_the_crystal": []}, "further_apart_in_r2SCAN": {"charge": -2, "about": "Some pairings beyond nearest neighbours, on the nearest pair's kinds of site, each relaxed once at its spin, with no search. A negative energy means that it's bound more strongly.", "pairings": [{"sites_apart_Å": 3.57, "energy_above_the_nearest_pair_eV": {"r2SCAN": 1.64}}, {"sites_apart_Å": 3.73, "energy_above_the_nearest_pair_eV": {"r2SCAN": 2.01}}, {"sites_apart_Å": 3.92, "energy_above_the_nearest_pair_eV": {"r2SCAN": 1.81}}, {"sites_apart_Å": 4.28, "energy_above_the_nearest_pair_eV": {"r2SCAN": 1.93}}, {"sites_apart_Å": 4.52, "energy_above_the_nearest_pair_eV": {"r2SCAN": 1.75}}, {"sites_apart_Å": 4.87, "energy_above_the_nearest_pair_eV": {"r2SCAN": 1.76}}, {"sites_apart_Å": 4.98, "energy_above_the_nearest_pair_eV": {"r2SCAN": 1.79}}]}}, "stable_charges_in_HSE06": [2, 1, 0, -2, -3, -4], "charge_transition_levels": [{"transition": "(+2/+1)", "above_valence_band_eV": {"HSE06": 0.63, "r2SCAN": -0.03, "r2SCAN_in_the_large_cell": -0.02}, "below_conduction_band_in_HSE06_eV": 5.06}, {"transition": "(+1/0)", "above_valence_band_eV": {"HSE06": 1.43, "PBE0": 1.81, "r2SCAN": 0.62, "r2SCAN_in_the_large_cell": 0.6}, "below_conduction_band_in_HSE06_eV": 4.26}, {"transition": "(0/-2)", "above_valence_band_eV": {"HSE06": 1.66, "PBE0": 2.05, "r2SCAN": 0.83, "r2SCAN_in_the_large_cell": 0.82}, "below_conduction_band_in_HSE06_eV": 4.03}, {"transition": "(-2/-3)", "above_valence_band_eV": {"HSE06": 5.14, "PBE0": 5.53, "r2SCAN": 4.3, "r2SCAN_in_the_large_cell": 4.31}, "below_conduction_band_in_HSE06_eV": 0.54}, {"transition": "(-3/-4)", "above_valence_band_eV": {"HSE06": 5.63, "PBE0": 6.02, "r2SCAN": 4.87, "r2SCAN_in_the_large_cell": 4.86}, "below_conduction_band_in_HSE06_eV": 0.06}], "levels_of_metastable_charges_between": [{"transition": "(0/-1)", "above_valence_band_eV": {"HSE06": 1.86, "r2SCAN": 0.94}, "below_conduction_band_in_HSE06_eV": 3.83}, {"transition": "(-1/-2)", "above_valence_band_eV": {"HSE06": 1.46, "r2SCAN": 0.73}, "below_conduction_band_in_HSE06_eV": 4.22}], "levels_at_or_just_beyond_an_edge_in_HSE06": [{"transition": "(-4/-5)", "above_valence_band_eV": {"HSE06": 5.9, "r2SCAN": 5.02}, "below_conduction_band_in_HSE06_eV": -0.21}], "parts_alone": {"v_Hf": {"stable_charges_in_HSE06": [1, 0, -1, -4], "charge_transition_levels": [{"transition": "(+1/0)", "above_valence_band_eV": {"HSE06": 0.75, "r2SCAN": -0.04}, "below_conduction_band_in_HSE06_eV": 4.94}, {"transition": "(0/-1)", "above_valence_band_eV": {"HSE06": 1.98, "PBE0": 2.36, "r2SCAN": 1.12, "r2SCAN_in_the_large_cell": 1.09}, "below_conduction_band_in_HSE06_eV": 3.71}, {"transition": "(-1/-4)", "above_valence_band_eV": {"HSE06": 2.08, "PBE0": 2.47, "r2SCAN": 1.25, "r2SCAN_in_the_large_cell": 1.24}, "below_conduction_band_in_HSE06_eV": 3.61}], "levels_of_metastable_charges_between": [{"transition": "(-1/-2)", "above_valence_band_eV": {"HSE06": 2.11, "PBE0": 2.49, "r2SCAN": 1.3, "r2SCAN_in_the_large_cell": 1.32}, "below_conduction_band_in_HSE06_eV": 3.58}, {"transition": "(-2/-3)", "above_valence_band_eV": {"HSE06": 2.25, "PBE0": 2.63, "r2SCAN": 1.29, "r2SCAN_in_the_large_cell": 1.26}, "below_conduction_band_in_HSE06_eV": 3.44}, {"transition": "(-3/-4)", "above_valence_band_eV": {"HSE06": 1.89, "PBE0": 2.28, "r2SCAN": 1.15, "r2SCAN_in_the_large_cell": 1.14}, "below_conduction_band_in_HSE06_eV": 3.8}]}, "v_O": {"stable_charges_in_HSE06": [2, 1, 0, -1, -2], "charge_transition_levels": [{"transition": "(+2/+1)", "above_valence_band_eV": {"HSE06": 3.63, "PBE0": 4.01, "r2SCAN": 2.85, "r2SCAN_in_the_large_cell": 2.85}, "below_conduction_band_in_HSE06_eV": 2.05}, {"transition": "(+1/0)", "above_valence_band_eV": {"HSE06": 4.02, "PBE0": 4.4, "r2SCAN": 3.3, "r2SCAN_in_the_large_cell": 3.3}, "below_conduction_band_in_HSE06_eV": 1.67}, {"transition": "(0/-1)", "above_valence_band_eV": {"HSE06": 5.32, "PBE0": 5.72, "r2SCAN": 4.47, "r2SCAN_in_the_large_cell": 4.47}, "below_conduction_band_in_HSE06_eV": 0.37}, {"transition": "(-1/-2)", "above_valence_band_eV": {"HSE06": 5.64, "PBE0": 6.05, "r2SCAN": 4.76, "r2SCAN_in_the_large_cell": 4.76}, "below_conduction_band_in_HSE06_eV": 0.05}]}}, "states": [{"method": "HSE06", "charge": 2, "stable_for_fermi_levels_eV": [0.0, 0.63], "net_spin_μB": 2, "structure": "One O lies between the sites, with 1 O at 1.30 Å and 1 Hf at 2.32 Å. A 7-fold site of Hf is empty, 1.21 Å from the O. A 3-fold site of O is empty, 1.98 Å from the O. A 3-fold site of O is empty, 1.38 Å from the O. Its largest moments, in μB, are 0.66 on O, 0.61 on O, 0.37 on O and 0.32 on O.", "energy_eV": {"HSE06": 16299.655}, "of_which_Kumagai_Oba_correction_eV": -0.423, "nearest_atoms": ["O 0.05 -0.07 0.58", "O -0.09 0.63 1.68", "O 2.79 -1.67 1.03", "Hf 2.00 -2.87 -0.60", "Hf 2.11 2.56 -0.44", "Hf 1.58 -0.56 2.25", "Hf -0.62 2.10 -2.79", "O -1.85 -1.68 -1.55", "O -2.03 1.05 -1.78", "O 1.13 3.03 -2.21", "O -2.66 1.12 1.12", "O -2.20 -1.80 1.24", "O 1.07 -1.92 -2.20", "O 0.16 -3.69 -0.69", "O 0.72 3.85 0.28", "O 0.29 -1.98 2.80", "O 2.53 1.02 0.93", "O 0.61 0.58 -3.35", "O -1.58 3.59 -1.47", "O 2.97 0.94 -1.66", "O -3.85 -2.03 -2.35"], "next_state_found": {"method": "HSE06", "higher_by_eV": {"HSE06": 0.04}, "net_spin_μB": 2, "structure": "A 7-fold site of Hf is empty. A 3-fold site of O is empty. The two empty sites are 2.05 Å apart. Of the host's other atoms, these have drawn together: O–O from 2.79 to 1.30 Å. Of the host's other atoms, these have drawn apart: Hf–O from 2.14 to 3.14 Å. Its largest moments, in μB, are 0.65 on O, 0.55 on O, 0.40 on O and 0.32 on O."}}, {"method": "HSE06", "charge": 1, "stable_for_fermi_levels_eV": [0.63, 1.43], "net_spin_μB": 1, "structure": "One O lies between the sites, with 1 O at 1.31 Å and 1 Hf at 2.32 Å. A 7-fold site of Hf is empty, 1.22 Å from the O. A 3-fold site of O is empty, 1.96 Å from the O. A 3-fold site of O is empty, 1.40 Å from the O. Its largest moments, in μB, are 0.61 on O and 0.37 on O.", "energy_eV": {"HSE06": 16300.285}, "of_which_Kumagai_Oba_correction_eV": -0.284, "nearest_atoms": ["O 0.06 -0.04 0.58", "O -0.09 0.62 1.69", "O 2.78 -1.68 1.03", "Hf 2.01 -2.89 -0.60", "Hf 2.10 2.56 -0.44", "Hf 1.58 -0.57 2.25", "Hf -0.64 2.07 -2.78", "O -1.72 -1.70 -1.56", "O -2.06 1.04 -1.77", "O 1.12 3.01 -2.21", "O -2.67 1.12 1.13", "O -2.19 -1.79 1.23", "O 1.13 -1.96 -2.22", "O 2.53 1.01 0.93", "O 0.71 3.84 0.28", "O 0.29 -1.98 2.79", "O 0.19 -3.72 -0.68", "O 0.61 0.56 -3.34", "O -1.59 3.58 -1.46", "O 2.96 0.93 -1.66"], "next_state_found": {"method": "HSE06", "higher_by_eV": {"HSE06": 0.69}, "net_spin_μB": 1, "structure": "One O lies between the sites, with 1 O at 1.44 Å and 2 Hf at 2.24 to 2.37 Å. A 7-fold site of Hf is empty, 2.12 Å from the O. A 3-fold site of O is empty, 1.32 Å from the O. A 3-fold site of O is empty, 2.96 Å from the O. Its largest moments, in μB, are 0.66 on O and 0.31 on O."}}, {"method": "HSE06", "charge": 0, "stable_for_fermi_levels_eV": [1.43, 1.66], "net_spin_μB": 0, "structure": "One O lies between the sites, with 1 O at 1.44 Å and 2 Hf at 2.25 to 2.37 Å. A 7-fold site of Hf is empty, 2.12 Å from the O. A 3-fold site of O is empty, 1.33 Å from the O. A 3-fold site of O is empty, 2.96 Å from the O.", "energy_eV": {"HSE06": 16301.716}, "of_which_Kumagai_Oba_correction_eV": 0, "nearest_atoms": ["O 0.03 1.22 0.55", "O -0.05 0.12 1.46", "Hf 1.92 2.06 -0.32", "O 2.73 -2.09 1.05", "Hf 2.03 -3.32 -0.58", "Hf -0.64 1.63 -2.75", "Hf 1.56 -0.93 2.27", "O -1.71 -2.12 -1.55", "O 1.10 2.56 -2.18", "Hf -1.37 1.59 2.43", "O -2.10 0.62 -1.78", "O -2.72 0.69 1.10", "O -2.20 -2.22 1.25", "O 1.14 -2.38 -2.21", "O 0.80 3.67 0.22", "O 2.58 0.54 0.98", "O 0.27 -2.37 2.81", "O 0.20 -4.14 -0.67", "O 0.61 0.12 -3.32", "O 0.33 2.72 2.85", "O -2.02 3.16 1.14", "O 2.95 0.48 -1.61", "O -1.59 3.18 -1.46"], "next_state_found": {"method": "HSE06", "higher_by_eV": {"HSE06": 0.02}, "net_spin_μB": 0, "structure": "A 7-fold site of Hf is empty. A 3-fold site of O is empty. The two empty sites are 2.05 Å apart. Of the host's other atoms, these have drawn together: O–O from 2.79 to 1.45 Å. Of the host's other atoms, these have drawn apart: Hf–O from 2.14 to 2.96 Å."}}, {"method": "HSE06", "charge": -1, "stable_for_fermi_levels_eV": null, "net_spin_μB": 1, "structure": "A 7-fold site of Hf is empty. A 3-fold site of O is empty. The two empty sites are 2.05 Å apart. Its largest moments, in μB, are 0.88 on O.", "energy_eV": {"HSE06": 16303.573}, "of_which_Kumagai_Oba_correction_eV": 0.477}, {"method": "HSE06", "charge": -2, "stable_for_fermi_levels_eV": [1.66, 5.14], "net_spin_μB": 0, "structure": "A 7-fold site of Hf is empty. A 3-fold site of O is empty. The two empty sites are 2.05 Å apart.", "energy_eV": {"HSE06": 16305.037}, "of_which_Kumagai_Oba_correction_eV": 1.131, "nearest_atoms": ["O 0.35 -2.10 -0.88", "O 2.79 0.97 0.90", "O -0.10 -1.17 1.88", "Hf 2.12 2.21 -0.68", "Hf 1.55 -0.24 2.15", "O -1.60 1.03 -1.68", "O -2.08 1.14 1.12", "O -2.63 -1.78 1.00", "O -2.14 -1.70 -1.91", "O 1.26 1.31 -2.35", "O 0.29 3.03 -0.76", "O 0.45 1.42 2.69", "O 2.66 -1.67 0.87"], "next_state_found": {"method": "HSE06", "higher_by_eV": {"HSE06": 0.17}, "net_spin_μB": 0, "structure": "A 7-fold site of Hf is empty. A 3-fold site of O is empty. The two empty sites are 2.04 Å apart."}}, {"method": "HSE06", "charge": -3, "stable_for_fermi_levels_eV": [5.14, 5.63], "net_spin_μB": 1, "structure": "A 7-fold site of Hf is empty. A 3-fold site of O is empty. The two empty sites are 2.04 Å apart. Its largest moments, in μB, are 0.38 on Hf and 0.28 on Hf.", "energy_eV": {"HSE06": 16310.179}, "of_which_Kumagai_Oba_correction_eV": 1.955, "nearest_atoms": ["Hf 2.35 1.86 -0.09", "Hf -0.19 1.40 -2.28", "O 1.29 -1.83 0.59", "O 0.19 0.03 2.33", "O -1.32 -2.35 -1.20", "O -1.74 0.40 -1.38", "O -1.82 -2.44 1.63", "O -2.37 0.49 1.50", "O 1.56 2.48 -1.95", "O 1.02 -0.11 -2.94", "O 1.12 3.29 0.65", "O 2.97 0.39 1.31", "O -1.21 2.97 -1.06", "O 3.38 0.29 -1.29"], "next_state_found": {"method": "HSE06", "higher_by_eV": {"HSE06": 0.09}, "net_spin_μB": 1, "structure": "A 7-fold site of Hf is empty. A 3-fold site of O is empty. The two empty sites are 2.05 Å apart. Its largest moments, in μB, are 0.35 on Hf, 0.28 on Hf and 0.10 on O."}}, {"method": "HSE06", "charge": -4, "stable_for_fermi_levels_eV": [5.63, 5.69], "net_spin_μB": 0, "structure": "A 7-fold site of Hf is empty. A 3-fold site of O is empty. The two empty sites are 2.05 Å apart.", "energy_eV": {"HSE06": 16315.806}, "of_which_Kumagai_Oba_correction_eV": 2.938, "nearest_atoms": ["Hf 1.98 -1.96 -0.48", "Hf 1.45 0.08 1.90", "O 0.32 2.16 -0.87", "O -0.14 1.17 1.88", "O -1.61 -1.03 -1.69", "O -2.10 -1.16 1.13", "O -2.65 1.78 0.99", "O -2.15 1.71 -1.92", "O 3.27 -1.03 1.07", "O 1.27 -1.36 -2.38", "O 0.28 -3.07 -0.79", "O 0.43 -1.46 2.71", "O 2.70 1.67 0.83"], "next_state_found": {"method": "HSE06", "higher_by_eV": {"HSE06": 0.1}, "net_spin_μB": 0, "structure": "A 7-fold site of Hf is empty. A 3-fold site of O is empty. The two empty sites are 2.04 Å apart."}}, {"method": "HSE06", "charge": -5, "stable_for_fermi_levels_eV": null, "net_spin_μB": 1, "structure": "A 7-fold site of Hf is empty. A 3-fold site of O is empty. The two empty sites are 2.05 Å apart. Its largest moments, in μB, are 0.34 on Hf and 0.12 on Hf.", "energy_eV": {"HSE06": 16321.705}, "of_which_Kumagai_Oba_correction_eV": 4.038}, {"method": "HSE06", "charge": -6, "stable_for_fermi_levels_eV": null, "net_spin_μB": 0, "structure": "A 7-fold site of Hf is empty. A 3-fold site of O is empty. The two empty sites are 2.05 Å apart.", "energy_eV": {"HSE06": 16327.908}, "of_which_Kumagai_Oba_correction_eV": 5.306}], "search": {"charges_tried": [-6, -5, -4, -3, -2, -1, 0, 1, 2], "r2SCAN_relaxations_in_the_small_cell": 497, "r2SCAN_relaxations_in_the_main_cell": 54, "HSE06_relaxations": 43}, "host_crystal": {"lattice": "relaxed in r²SCAN", "primitive_cell_Å": ["5.1140 0.0000 -0.0063", "0.0000 5.1815 0.0000", "-0.8642 0.0000 5.2243"], "atoms_Å": ["Hf 0.8923 0.2168 1.5230", "Hf 3.3574 4.9648 3.6950", "Hf 3.7896 2.8075 1.0828", "Hf 0.4602 2.3740 4.1351", "O -0.1845 3.8465 2.7241", "O 4.4343 1.3350 2.4938", "O 4.0022 1.2557 5.1060", "O 0.2476 3.9258 0.1120", "O 1.6318 0.8613 3.4243", "O 2.6180 4.3202 1.7937", "O 2.1859 3.4521 4.4058", "O 2.0639 1.7294 0.8121"], "static_permittivity_in_r2SCAN_xx_yy_zz": [19.8, 18.3, 15.0], "supercells": {"small": {"atoms": 96, "nearest_image_Å": 10.6}, "main": {"atoms": 144, "nearest_image_Å": 12.4, "matrix": [[-1, 2, -1], [1, 2, 1], [2, -1, -1]], "k_point": [0.23, -0.23, -0.208]}, "large": {"atoms": 288, "nearest_image_Å": 15.9}}}, "notes_on_the_results": {"notes_with_values_in_HSE06_unless_they_name_another_method": ["v_Hf–v_O(+2) has more of the host's atoms off their sites than at -2, so its further carriers may be held by the rearranged host as much as by the defect.", "v_Hf–v_O(+2) wasn't searched in full, and its shape wasn't carried to further charges.", "v_Hf–v_O(+1) has more of the host's atoms off their sites than at -2, so its further carriers may be held by the rearranged host as much as by the defect.", "v_Hf–v_O(0) has more of the host's atoms off their sites than at -2, so its further carriers may be held by the rearranged host as much as by the defect.", "v_Hf–v_O(-4) has a charge correction of 2.9 eV, so its energy is less sure.", "v_Hf–v_O(-5) has a charge correction of 4.0 eV, so its energy is less sure.", "v_Hf(+1) is metastable: in r²SCAN the same atoms are 0.15 eV lower as another defect, which isn't counted and wasn't itself searched. There: One O lies 0.82 Å from a 7-fold site of Hf, with 2 O at 1.31 to 1.41 Å. A 3-fold site of O is empty, 1.85 Å from the O. Its largest moments, in μB, are 0.39 on O and 0.38 on O.", "v_Hf(+1) has more of the host's atoms off their sites than at -4, so its further carriers may be held by the rearranged host as much as by the defect.", "v_Hf(+1) wasn't searched in full, and its shape wasn't carried to further charges or to pairs, so a pair's binding against it may be too weak.", "v_Hf(0) has more of the host's atoms off their sites than at -4, so its further carriers may be held by the rearranged host as much as by the defect.", "v_Hf(-1) has more of the host's atoms off their sites than at -4, so its further carriers may be held by the rearranged host as much as by the defect.", "v_Hf(-2) has more of the host's atoms off their sites than at -4, so its further carriers may be held by the rearranged host as much as by the defect.", "v_Hf(-4) has a charge correction of 2.8 eV, so its energy is less sure.", "v_Hf(+2) has a state in which atoms of the host have joined or left their sites to take the further holes, which isn't counted. It would lie under the less positive charges for a Fermi level below 0.83 eV.", "v_O(-2) has another spin within 0.1 eV, so its spin is undecided.", "In HSE06 the host traps a hole by itself, 0.10 eV from the band's edge, so a further one that a defect holds no more than 0.05 eV deeper isn't counted."]}, "run_times": ["search of many r²SCAN relaxations, four at a time, in the small cell, 15 runs (94 to 95 atoms): 1,874 to 5,712 s each on 16 vCPUs (AMD EPYC).", "r²SCAN relaxation, in the main cell, 63 runs: 79 to 767 s each on 8 vCPUs (AMD EPYC).", "HSE06 band edges, in the primitive cell (12 atoms): 17 s on 32 vCPUs (AMD EPYC).", "r²SCAN band edges, in the primitive cell, 2 runs (12 atoms): 8 to 42 s each on 32 vCPUs (AMD EPYC).", "HSE06 relaxation, in the main cell, 44 runs: 7 to 36 s each on one H100.", "r²SCAN relaxation, in the large cell: 94 s on 32 vCPUs (AMD EPYC).", "r²SCAN relaxation, in the large cell, 6 runs: 6 to 17 s each on one H100.", "PBE0 relaxation, in the main cell, 7 runs: 6 to 19 s each on one H100.", "PBE0 band edges, in the primitive cell (12 atoms): 15 s on 32 vCPUs (AMD EPYC)."]}